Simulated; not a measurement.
{"formula": "YAsS", "space_group": "Pnma", "property": "optical response and colour of a metal", "method": {"name": "r²SCAN", "program": "dft", "known_error": "In our tests on 21 metals, its reflectance near 633 nm missed the measured one by 4 percentage points in the median, but by 19 to 28 in copper, TiN and AuAl₂, and in an earlier test by 38 in VN."}, "notes": ["The spectrum is that of independent particles, without local fields or spin–orbit coupling. The free electrons' damping isn't calculated, but taken as 0.1 eV. The transitions between bands are smeared by 0.1 eV, and their lifetimes, which would smooth peaks and dips, are left out.", "A reflectance is a flat surface's at normal incidence, and the colour is that of its mirror reflection in daylight. They and ε are means over polarisations. The film is free-standing and has that mean ε, and the sunlight is AM1.5G. The sphere is far smaller than the wavelength, and a value for a range is a mean over photon energy."], "caution": "Some of these results are doubtful; see the notes after them.", "values": {"unscreened_plasma_energy_of_free_electrons_eV": null, "polarisation_of_plasmon_and_onset": "none, as they are those of the mean ε", "lowest_plasmon_eV": null, "interband_onset_eV": null, "reflectance_percent": {"450 nm": 36, "550 nm": 44, "633 nm": 49, "650 nm": 49}, "permittivity_at_633_nm": {"ε1": 1.9, "ε2": 18}, "interband_ε2": {"0.5 eV": 21, "0.75 eV": 23, "1 eV": 20, "1.25 eV": 17, "1.5 eV": 17, "2 eV": 17, "3 eV": 8.4, "5 eV": 9.3}, "colour_CIELAB": {"L*": 73, "a*": 2, "b*": 8, "C*": 9}, "sunlight_absorbed_by_an_opaque_piece_percent": 55, "daylight_through_a_10_nm_film_percent": 37, "width_of_hyperbolic_range_eV": 0.0, "absorption_of_a_small_sphere_in_water_um2_per_um3": {"400 to 700 nm": 14, "700 to 1350 nm": 3.4}, "mean_interband_ε2_from_800_to_2500_nm": 20}, "structure": {"cell": {"a": 17.009, "b": 3.817, "c": 3.854}, "sites": [["Y", "4c", 0.1458, 0.25, 0.2346], ["As", "4c", 0.0015, 0.25, 0.7151], ["S", "4c", 0.313, 0.25, 0.237]], "relaxed_in": "r²SCAN", "starting_structure": "a calculated one from the Open Quantum Materials Database"}, "ground_state": {"method": "r²SCAN", "program": "dft", "energy_above_hull_meV_per_atom": 0, "magnetic_order": "none"}, "notes_on_the_results": {"notes": ["In this method it is a semimetal, whose few free carriers depend on how the Fermi level is smeared. Their plasma energy comes out about 0.5 eV (0.1 along a, 0.9 along b and 0.4 along c), which is too rough to count as a value, and the plasmon gets none either.", "Up to 8 eV, the mean ε₂ of the transitions between bands has local peaks of 20 at 1.8 eV and 11 at 4.6 eV. It is already over 1 at 0.3 eV, the lowest energy that is looked at, so no onset is given.", "At 633 nm, by axis, ε is 9.4 + 3.8i along a, −5.3 + 21i along b and 1.6 + 30i along c. Depending on the polarisation, it reflects 28% along a, 59% along b and 59% along c, a contrast of 31 points.", "Between 0.5 and 5 eV, a small sphere of it in water absorbs with its most prominent peak at 3.16 eV, where its cross-section for each volume is 26 μm² per μm³ and ε is −0.48 + 7.7i for the polarisation that absorbs most. By 5 eV that cross-section has risen further, to 39. The sphere's plasmon needs ε₁ near −3.5 and a small ε₂.", "From 1.45 eV to 2.76 eV, ε₁ is negative for one polarisation and positive for another, and that is the widest of several such stretches. But to count as hyperbolic it has to be larger in size than ε₂ in both, and no such range is 0.05 eV wide. Within that stretch it comes nearest at 2.16 eV, where ε is 9.3 + 3.5i along a, −5.9 + 13i along b and −2.0 + 19i along c.", "The remaining notes are on the crystal's structure and ground state.", "The ground state's bands, in r²SCAN, touch or overlap only slightly, and that functional can close a real gap."]}, "run_times": {"this_property": ["r²SCAN single point with independent-particle optics (12 atoms, 128 k-points, 92 empty bands): 24 min on 4 vCPUs (AMD EPYC)."]}}